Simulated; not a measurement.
{"title": "Dissociative adsorption, on bare β-Si₃N₄(0001): SiH₂(NEt₂)₂ dissociates at its bond to NEt₂", "sort": "dissociative adsorption", "process": "Steps of this sort occur in chemical vapour and atomic layer deposition. These molecules and this surface are one of many combinations that were calculated for comparison, and need not be a working process.", "equation": "SiH₂(NEt₂)₂ → SiH₂(NEt₂)* + NEt₂*", "notation": "A star marks what is bound to the surface. NEt₂ is diethylamido.", "surface": "bare β-Si₃N₄(0001)", "molecules": ["SiH₂(NEt₂)₂, bis(diethylamino)silane (BDEAS)"], "series": [{"series": "on several surfaces: SiH₂(NEt₂)₂ dissociates at its bond to NEt₂", "what_changes": "the surface", "here": "bare β-Si₃N₄(0001)"}, {"series": "on bare β-Si₃N₄(0001): SiH₂L₂ dissociates at its bond to L", "what_changes": "the ligand L", "here": "NEt₂"}], "method": {"slab": "The slab was cut from the bulk crystal, with five atomic planes. Its lowest layers are held at the bulk's places, and their cut bonds are capped with H. Its top was annealed with the learned potential PET-MAD-S 1.6, and r²SCAN+rVV10 then chose among several forms. The cell has r²SCAN+rVV10's own lattice constants. This is the cleaved face, whose threefold Si and twofold N atoms have states in the gap. The crystal's own narrow channels run straight through the slab, to its held back. For this record DFT relaxed all but the 60 held atoms of the slab's 123 (Si₄₅N₆₀H₁₈), in a periodic cell of 13.16 by 13.16 Å at 120° (1.50 nm²) that is 27.5 Å high. Any DFT that went into making the slab beforehand, as for its lattice constants, was done in our DFT code, another plane-wave PAW code.", "dft": "Plane-wave PAW DFT in VASP 6.6.1, with a cutoff of 500 eV, the Γ point alone, Gaussian smearing of 0.01 eV and a dipole correction. Each gas is one molecule in a box, at the same cutoff. The PAW datasets are VASP's C_GW_new, H_GW, N_GW_new and Si, whose projectors are applied in real space on slabs. Structures were converged on r²SCAN+rVV10's own forces, to 0.03 eV/Å unless a doubt says otherwise, by our optimiser, in which a learned potential only chooses the next point. Each energy is then a single point from a fresh start, with its total moment held at a whole number. Where a closed shell on a slab had orbitals that polarise easily, or a narrow gap, a start with opposed moments was tried too, and a triplet if that won, if the gap was narrow or, in r²SCAN+rVV10, if one atom had filled and empty levels close together. A molecule with a small gap was tried at other total moments. Other methods began from r²SCAN+rVV10's moments, and on a slab kept an open shell's total. The lowest state is given, and that search can miss a lower one. The values in HSE06-D3(BJ), rev-vdW-DF2 and RPBE are such single points on r²SCAN+rVV10's structures, and not those methods' own minima or saddles. RPBE has no dispersion term, so can put a state that dispersion binds, as it does a large adsorbed molecule, far too high. Short launches in RPBE start each run, seed its spins, and print the charges of r²SCAN+rVV10's orbitals, which they then hold still. Their energies and forces, of which VASP can warn, aren't used.", "search": "Paths were searched with the potential PET-MAD (PET-MAD-S 1.6, learned from r²SCAN without spin), with D3(BJ) added. From 12 choices of reacting atoms it relaxed 160 poses with the bonds half made, tried to climb from 32 of them to saddles, and drove the bonds from 52 other starts, and found 0 paths. The choices were of these sorts: with the molecule's Si brought to an N atom bonded to two Si, and its N to a Si atom bonded to three N, across the bond between those; with the molecule's Si brought to an N atom bonded to two Si, and its N to a Si atom bonded to three N; with the molecule's Si brought to an N atom bonded to three Si, and its N to a Si atom bonded to three N, across the bond between those; with the molecule's Si brought to an N atom bonded to three Si, and its N to a Si atom bonded to three N. A second learned potential made 150 further searches for saddles and relaxed 200 poses of the adsorbed gas. The path that is given began as the second potential's proposal. One of the lowest paths was then tried in DFT. Each saddle has a negative curvature in DFT, and was followed down on both sides. A lower path, or another reaction altogether, may exist. Any barrier between the gas and the path's start wasn't searched for in DFT.", "zero_point_terms": "They are harmonic, from the vibrations of 17 atoms at and around the reacting bonds, with all the others held. Each is for r²SCAN+rVV10's own states, and needn't suit a method whose value is between others. None is given for a value whose free molecule isn't wholly among those atoms. DFT's are from central differences of 0.03 Å, which soften the turning of an X–H, so that a free H₂'s or HF's reads up to about 200i cm⁻¹. "}, "known_errors": ["This sort of step missed our check against measurements. Against 2 measured activation energies of water's and methanol's sticking on Si(001), with zero-point terms added, r²SCAN+rVV10 was off by 0.45 eV on average (123% of their mean size), and too low in each. On the same structures the error was 0.27 eV (74%) in HSE06-D3(BJ), 0.33 eV (92%) in rev-vdW-DF2, 0.15 eV (40%) in RPBE. An apparent activation energy of sticking is only a rough measure of the saddle's energy from the gas. No precursor was checked. These checks, and any counts of repeated searches, are from calculations in our DFT code, another code. On our DFT code's structures for 81 cases, VASP's barriers and energies differed from that code's by a mean 0.016 eV in r²SCAN+rVV10 (1.4% of their mean size), by 0.009 eV or less in HSE06-D3(BJ) and RPBE (under 1%), and by 0.031 eV in rev-vdW-DF2 (3%). In the 38 quickest of 64 cases that were repeated whole, r²SCAN+rVV10's values differed by a median 0.013 eV (1%). But three of those searches ended with another path or site, and had values up to fourfold, or 1.5 eV, apart.", "In 97 random steps of this kind, searched with one potential, a second search with twice the tries found a path more than 0.1 eV lower, or one with no barrier, in 16, where barriers averaged 0.9 eV. Three slower ones hadn't ended, and neither search can find a mechanism that wasn't among its routes.", "In our DFT code, a finer k-mesh moved barriers and reaction energies by under 0.01 eV on average (under 1%), and by 0.17 eV at most.", "Energies are electronic ones, extrapolated to no smearing, with no zero-point, thermal or entropy terms and no spin–orbit coupling. They hold for this slab and coverage, and the slab's size wasn't varied for this case."], "doubts": ["Some of these results are doubtful; see the notes after them."], "reacting_bonds": {"site_and_mechanism": "with the molecule's Si brought to an N atom bonded to three Si, and its N to a Si atom bonded to three N, across the bond between those", "bonds_to_form": ["Si124–N82", "N144–Si88"], "bonds_to_break": ["Si124–N144"], "bonds_free_to_break_or_stay": ["N82–Si88"]}, "outcome": "Two saddles were found on the path.", "values": [{"quantity": "barrier", "definition": "The energy of saddle 2 less that of intermediate 2. It's the path's largest rise from a minimum to a later saddle.", "eV": {"r²SCAN+rVV10": 2.87, "HSE06-D3(BJ)": 2.89, "rev-vdW-DF2": 2.66, "RPBE": 2.16}, "agreement": "The slab's 3 methods with dispersion span 0.23 eV, or 8% of r²SCAN+rVV10's value.", "zero_point_term_to_add_eV": {"r²SCAN+rVV10": -0.08}}, {"quantity": "saddle's energy from the gas", "definition": "The energy of saddle 1 less that of the reactants apart. It's negative where the saddle lies below the gas's level.", "eV": {"r²SCAN+rVV10": -1.17, "HSE06-D3(BJ)": -1.36, "rev-vdW-DF2": -1.04, "RPBE": 0.91}, "agreement": "The slab's 3 methods with dispersion agree on the sign, and span 0.32 eV, or 27% of r²SCAN+rVV10's value. RPBE, without dispersion, has the opposite sign to r²SCAN+rVV10."}, {"quantity": "reverse barrier, with further reactions", "definition": "The energy of saddle 1 less that of the path's end. It's the largest such rise on the way back from the path's end. It isn't that of the equation as written, since other bonds have changed too (in the path's end, Si71–Si124, Si87–N129, Si88–H125, N98–Si124 and N100–Si124 formed, and Si124–H125 and Si124–N129 parted).", "eV": {"r²SCAN+rVV10": 4.41, "HSE06-D3(BJ)": 4.68, "rev-vdW-DF2": 4.16, "RPBE": 3.59}, "agreement": "The slab's 3 methods with dispersion span 0.52 eV, or 12% of r²SCAN+rVV10's value.", "zero_point_term_to_add_eV": {"r²SCAN+rVV10": -0.08}}, {"quantity": "adsorption energy", "definition": "The energy of intermediate 2 less that of the reactants apart. It's negative where the gas binds. In that state Si88–N144 formed already, though none of the step's bonds has parted. But that state lies past the path's highest saddle, so it isn't the one in which the gas first binds. Only places near the reacting sites were searched. In that state Si124–N129 is already 25% longer than in the gas, so the molecule is partly split, and a whole one may bind far less.", "eV": {"r²SCAN+rVV10": -4.59, "HSE06-D3(BJ)": -4.91, "rev-vdW-DF2": -4.22, "RPBE": -1.74}, "agreement": "The slab's 3 methods with dispersion agree on the sign, and span 0.69 eV, or 15% of r²SCAN+rVV10's value. RPBE, without dispersion, has the same sign as r²SCAN+rVV10."}, {"quantity": "reaction energy, with further reactions", "definition": "The energy of the path's end less that of the reactants apart. It's negative where the step releases energy. The product is the minimum in which this path ends, and may not be the lowest. It isn't that of the equation as written, since other bonds have changed too (in the path's end, Si71–Si124, Si87–N129, Si88–H125, N98–Si124 and N100–Si124 formed, and Si124–H125 and Si124–N129 parted).", "eV": {"r²SCAN+rVV10": -5.58, "HSE06-D3(BJ)": -6.03, "rev-vdW-DF2": -5.2, "RPBE": -2.68}, "agreement": "The slab's 3 methods with dispersion agree on the sign, and span 0.83 eV, or 15% of r²SCAN+rVV10's value. RPBE, without dispersion, has the same sign as r²SCAN+rVV10."}, {"quantity": "reaction energy to the lowest product found", "definition": "The same equation's energy, to the lowest product of a separate search over sites and conformers, which a learned potential proposed and DFT relaxed. No path to that product was calculated. This case's series take this value. Its route or site, before it relaxed: with the molecule's Si brought to an N atom bonded to two Si, and its N to a Si atom bonded to three N. In it Si86 is bonded to N97, N129, N80 and N95; N101 is bonded to Si89, Si124 and Si65; Si124 is bonded to H125, H126, N101 and N144; N129 is bonded to C128, C130 and Si86.", "eV": {"r²SCAN+rVV10": -4.77, "HSE06-D3(BJ)": -4.99, "rev-vdW-DF2": -4.46, "RPBE": -2.0}, "agreement": "The slab's 3 methods with dispersion agree on the sign, and span 0.53 eV, or 11% of r²SCAN+rVV10's value. RPBE, without dispersion, has the same sign as r²SCAN+rVV10."}], "notes": ["Where two minima follow each other on the path, the saddle between them wasn't located. They can differ in conformation or in bonding.", "No rate is given, since the barrier or the vibrations that were calculated don't support one.", "HSE06-D3(BJ)'s exact exchange is on VASP's coarser grid (PRECFOCK = Fast). "], "states": {"about": "All of these are r²SCAN+rVV10's, unless a key names another method. An atom's number is its place in the cell, and a bonded neighbour is any atom within about 1.3 times the sum of the covalent radii, which at a saddle can be a mere contact. Energies count from the surface before the step, with any arriving gas far away. An imaginary wavenumber is from DFT's curvature along a direction that the optimiser's model gave, so its size is roughly a lower limit. A slab's gap and edges are those of the whole thin slab at its k-points, surface states and underside included, so they aren't the material's own. Where a molecule has no bound empty level, its LUMO is a state of its box. The dipole is the whole cell's, and is positive where its positive end is on top. Bader's charges are from VASP's smooth valence density, in basins that critic2 found, and in tests lay up to 0.23 e from those of our DFT code (about 6% of Si's, and 10% of H's). ", "in_order": [{"state": "the surface before the step", "is": "a minimum", "lengths_Å": {"N82–Si88": 1.7}, "bonded_neighbours_Å": {"N82": "Si88 1.70, Si46 1.74, Si71 1.75", "Si88": "N100 1.60, N82 1.70, N94 1.74"}, "bader_charges_e": {"N82": -2.32, "Si88": 2.91}, "gap_eV": {"r²SCAN+rVV10": 2.87, "HSE06-D3(BJ)": 3.77}, "band_edges_from_the_vacuum_eV": {"r²SCAN+rVV10": {"highest_filled": -6.21, "lowest_empty": -3.34}, "HSE06-D3(BJ)": {"highest_filled": -6.76, "lowest_empty": -2.99}}, "dipole_e_Å": -1.16}, {"state": "the arriving gas", "is": "a molecule of SiC₈H₂₂N₂", "lengths_Å": {"Si124–N144": 1.71}, "bonded_neighbours_Å": {"Si124": "H125 1.49, H126 1.49, N129 1.71, N144 1.71", "N144": "C143 1.46, C145 1.46, Si124 1.71"}, "bader_charges_e": {"Si124": 2.86, "N144": -1.55}, "homo_lumo_gap_eV": {"r²SCAN+rVV10": 4.8, "HSE06-D3(BJ)": 5.16}}, {"state": "the path's start", "is": "a minimum", "energy_eV": -1.9, "lengths_Å": {"Si124–N82": 3.89, "N144–Si88": 3.86, "Si124–N144": 1.7, "N82–Si88": 1.72}, "bonded_neighbours_Å": {"N82": "Si88 1.72, Si46 1.73, Si71 1.75", "Si88": "H126 1.60, N100 1.62, N82 1.72, N94 1.79", "Si124": "H125 1.46, H126 1.62, N144 1.70, N129 1.70", "N144": "C143 1.47, C145 1.47, Si124 1.70"}, "bader_charges_e": {"N82": -2.32, "Si88": 2.96, "Si124": 2.84, "N144": -1.55, "sum over the atoms from the gas": 0.07}, "gap_eV": {"r²SCAN+rVV10": 2.69, "HSE06-D3(BJ)": 3.59}, "dipole_e_Å": -0.12, "other_bonds_since_the_reactants": "Si88–H126 formed"}, {"state": "saddle 1", "is": "a saddle", "energy_eV": -1.17, "lengths_Å": {"Si124–N82": 3.48, "N144–Si88": 2.63, "Si124–N144": 1.76, "N82–Si88": 1.75}, "angles_deg": {"N144–Si124–N82": 93, "Si88–N82–Si124": 52, "Si124–N144–Si88": 75, "N82–Si88–N144": 131}, "bonded_neighbours_Å": {"N82": "Si71 1.75, Si88 1.75, Si46 1.75", "Si88": "N100 1.62, N82 1.75, N94 1.80, H126 1.74, Si124 2.76", "Si124": "H125 1.46, H126 1.54, N129 1.72, N144 1.76, Si88 2.76", "N144": "C143 1.47, C145 1.48, Si124 1.76"}, "bader_charges_e": {"N82": -2.3, "Si88": 2.92, "Si124": 2.85, "N144": -1.51, "sum over the atoms from the gas": 0.09}, "gap_eV": {"r²SCAN+rVV10": 2.61, "HSE06-D3(BJ)": 3.51}, "dipole_e_Å": -0.17, "other_bonds_since_the_reactants": "Si87–H140 and Si88–H126 formed"}, {"state": "intermediate 1", "is": "a minimum", "energy_eV": -2.09, "lengths_Å": {"Si124–N82": 3.59, "N144–Si88": 1.9, "Si124–N144": 2.02, "N82–Si88": 1.79}, "other_bonds_since_the_reactants": "Si87–H140 and N98–Si124 formed"}, {"state": "intermediate 2", "is": "a minimum", "energy_eV": -4.59, "lengths_Å": {"Si124–N82": 3.58, "N144–Si88": 1.88, "Si124–N144": 1.91, "N82–Si88": 1.76}, "bonded_neighbours_Å": {"N82": "Si71 1.73, Si46 1.76, Si88 1.76", "Si88": "N100 1.63, N82 1.76, N94 1.80, N144 1.88", "Si124": "H125 1.47, H126 1.47, N98 1.77, N144 1.91, N129 2.15", "N144": "C143 1.51, C145 1.53, Si88 1.88, Si124 1.91"}, "bader_charges_e": {"N82": -2.31, "Si88": 3.03, "Si124": 2.83, "N144": -1.59, "sum over the atoms from the gas": 0.04}, "gap_eV": {"r²SCAN+rVV10": 2.61, "HSE06-D3(BJ)": 3.51}, "dipole_e_Å": -0.12, "other_bonds_since_the_reactants": "Si87–N129 and N98–Si124 formed"}, {"state": "saddle 2", "is": "a saddle", "energy_eV": -1.72, "lengths_Å": {"Si124–N82": 2.67, "N144–Si88": 1.68, "Si124–N144": 3.92, "N82–Si88": 3.15}, "angles_deg": {"N144–Si124–N82": 89, "Si88–N82–Si124": 64, "Si124–N144–Si88": 50, "N82–Si88–N144": 153}, "bonded_neighbours_Å": {"N82": "Si71 1.66, Si46 1.68", "Si88": "N100 1.59, N144 1.68, N94 1.73", "Si124": "H126 1.44, H125 1.49, N98 1.70, N129 1.99, Si87 2.49", "N144": "C143 1.46, C145 1.47, Si88 1.68"}, "bader_charges_e": {"N82": -2.2, "Si88": 2.88, "Si124": 2.73, "N144": -1.58, "sum over the atoms from the gas": 0.06}, "gap_eV": {"r²SCAN+rVV10": 2.4, "HSE06-D3(BJ)": 3.27}, "dipole_e_Å": 0.21, "other_bonds_since_the_reactants": "Si87–N129 and N98–Si124 formed"}, {"state": "the path's end", "is": "a minimum", "energy_eV": -5.58, "lengths_Å": {"Si124–N82": 1.72, "N144–Si88": 1.83, "Si124–N144": 4.52, "N82–Si88": 3.24}, "bonded_neighbours_Å": {"N82": "Si46 1.70, Si124 1.72, Si71 1.73", "Si88": "H125 1.47, N94 1.72, N100 1.74, N144 1.83", "Si124": "H126 1.45, N82 1.72, N100 1.78, N98 1.78, Si71 2.38", "N144": "C145 1.51, C143 1.52, Si88 1.83, Si85 2.04"}, "bader_charges_e": {"N82": -2.32, "Si88": 2.92, "Si124": 2.9, "N144": -1.58, "sum over the atoms from the gas": 0.15}, "gap_eV": {"r²SCAN+rVV10": 2.44, "HSE06-D3(BJ)": 3.4}, "dipole_e_Å": -0.2, "other_bonds_since_the_reactants": "Si85–N144, Si87–N129, Si88–H125, N98–Si124 and N100–Si124 formed, and Si124–H125 and Si124–N129 parted"}]}, "structures": {"about": "Positions in Å of the reacting groups and the atoms that hold them, with the vacuum along +z. The slab is periodic in its plane, so two bonded atoms may be printed a cell apart. The minima and saddles are r²SCAN+rVV10's.", "the path's start": "Si46 3.93 3.99 10.09; Si71 5.41 6.21 11.61; N82 4.34 4.84 11.54; Si85 1.36 2.38 12.77; Si87 7.92 6.10 12.88; Si88 3.98 3.87 12.92; N94 2.22 3.80 13.25; N98 6.32 6.19 13.02; N100 4.69 2.42 13.04; Si124 4.52 5.98 15.25; H125 4.48 7.34 14.72; H126 4.44 4.83 14.12; C127 6.02 5.40 18.55; C128 6.29 6.17 17.27; N129 5.94 5.46 16.04; C130 6.90 4.48 15.56; C131 8.23 5.11 15.10; H132 4.95 5.23 18.68; H133 6.53 4.43 18.55; H134 6.38 5.96 19.41; H135 5.74 7.12 17.29; H136 7.35 6.46 17.22; H137 7.11 3.75 16.35; H138 6.46 3.92 14.73; H139 8.22 6.20 15.19; H140 8.51 4.69 14.09; H141 9.12 4.77 15.65; C142 1.91 7.46 17.55; C143 2.10 6.82 16.18; N144 3.11 5.76 16.18; C145 2.62 4.51 16.76; C146 3.56 3.32 16.67; H147 2.84 7.92 17.90; H148 1.59 6.74 18.30; H149 1.14 8.24 17.49; H150 1.14 6.41 15.82; H151 2.39 7.58 15.45; H152 2.36 4.68 17.81; H153 1.68 4.25 16.25; H154 3.83 3.06 15.64; H155 4.49 3.48 17.22; H156 3.07 2.44 17.09", "saddle 1": "Si46 3.94 3.99 10.12; Si71 5.41 6.22 11.61; N82 4.37 4.81 11.61; Si85 1.36 2.38 12.76; Si87 7.98 6.15 12.85; Si88 4.00 3.84 13.01; N94 2.21 3.80 13.21; N98 6.38 6.27 13.01; N100 4.59 2.33 13.03; Si124 5.14 5.45 14.95; H125 4.45 6.72 14.72; H126 5.42 4.42 13.84; C127 6.97 7.06 17.96; C128 6.78 7.01 16.45; N129 6.52 5.66 15.94; C130 7.64 4.73 16.01; C131 8.85 5.13 15.18; H132 6.10 6.65 18.47; H133 7.85 6.49 18.27; H134 7.12 8.09 18.28; H135 5.93 7.64 16.17; H136 7.65 7.45 15.95; H137 7.97 4.61 17.05; H138 7.31 3.74 15.67; H139 9.19 6.15 15.34; H140 8.63 4.92 14.10; H141 9.70 4.45 15.30; C142 2.85 5.81 17.46; C143 2.63 5.25 16.05; N144 3.78 4.49 15.55; C145 3.77 3.11 16.08; C146 5.12 2.44 16.22; H147 3.66 6.54 17.45; H148 3.11 5.02 18.17; H149 1.95 6.31 17.82; H150 1.75 4.59 16.03; H151 2.43 6.08 15.36; H152 3.29 3.15 17.07; H153 3.12 2.50 15.45; H154 5.62 2.38 15.25; H155 5.74 2.96 16.95; H156 4.97 1.41 16.56", "saddle 2": "Si46 3.98 4.02 10.19; Si71 5.35 6.25 11.47; N82 4.47 4.85 11.57; Si85 1.17 2.27 12.76; Si87 8.05 6.12 13.01; Si88 3.54 3.00 13.95; N94 2.03 3.64 13.40; N98 6.36 6.27 12.87; N100 4.63 2.22 13.11; Si124 6.05 4.83 13.72; H125 4.87 4.78 14.63; H126 6.56 3.55 13.28; C127 6.72 6.10 16.92; C128 7.36 6.53 15.62; N129 7.68 5.38 14.70; C130 8.54 4.38 15.42; C131 9.84 4.95 15.95; H132 5.85 5.45 16.75; H133 7.41 5.57 17.58; H134 6.36 6.99 17.45; H135 6.67 7.19 15.08; H136 8.27 7.10 15.81; H137 7.93 3.96 16.22; H138 8.75 3.59 14.71; H139 9.70 5.68 16.75; H140 10.43 5.39 15.15; H141 10.43 4.12 16.36; C142 3.04 4.23 17.48; C143 2.43 3.23 16.51; N144 3.40 2.63 15.59; C145 4.32 1.63 16.16; C146 5.74 2.14 16.38; H147 3.48 5.07 16.95; H148 3.82 3.76 18.10; H149 2.27 4.61 18.15; H150 1.94 2.42 17.05; H151 1.66 3.72 15.91; H152 3.89 1.30 17.11; H153 4.36 0.77 15.49; H154 6.18 2.44 15.42; H155 5.78 2.99 17.06; H156 6.37 1.34 16.79", "the path's end": "Si46 3.90 4.00 10.09; Si71 5.40 6.35 11.49; N82 4.45 4.90 11.42; Si85 1.35 2.12 12.99; Si87 8.01 5.83 13.11; Si88 3.50 3.18 14.00; N94 2.05 3.73 13.28; N98 6.28 5.74 12.88; N100 4.84 2.71 12.99; Si124 5.67 4.15 12.36; H125 4.02 4.04 15.08; H126 6.72 3.57 11.55; C127 6.90 4.03 16.36; C128 7.33 5.32 15.68; N129 8.32 5.10 14.62; C130 9.59 4.54 15.09; C131 10.29 5.39 16.14; H132 6.54 3.31 15.61; H133 7.71 3.56 16.91; H134 6.08 4.22 17.06; H135 6.45 5.80 15.24; H136 7.72 6.02 16.43; H137 9.41 3.53 15.47; H138 10.25 4.43 14.24; H139 9.74 5.44 17.08; H140 10.46 6.41 15.78; H141 11.27 4.95 16.36; C142 2.09 2.23 17.07; C143 1.55 2.01 15.68; N144 2.56 1.72 14.58; C145 3.41 0.53 14.94; C146 4.65 0.86 15.77; H147 2.84 3.02 17.11; H148 2.51 1.32 17.51; H149 1.25 2.54 17.71; H150 0.86 1.16 15.66; H151 0.97 2.88 15.37; H152 2.76 -0.18 15.45; H153 3.73 0.05 14.03; H154 5.35 1.46 15.19; H155 4.45 1.38 16.70; H156 5.15 -0.08 15.99"}, "notes_on_the_results": {"doubts": ["By the path's end, Si71–Si124, Si87–N129, Si88–H125, N98–Si124 and N100–Si124 formed, and Si124–H125 and Si124–N129 parted too. The equation doesn't show that, and the energies include it."]}, "run_times": ["search for the step's paths with the learned potential PET-MAD and D3(BJ) (156 atoms): 19,469 s on 16 vCPUs (AMD EPYC).", "first guesses at the step's saddles with the learned potential PET-MAD and D3(BJ) (156 atoms): 1,126 s on 16 vCPUs (AMD EPYC).", "searches for saddles and their ends with a learned potential, and not DFT, 3 runs (156 atoms): 35 to 657 s each on one shared H100.", "turning groups about their bonds, with no energies: 5 s on 4 vCPUs (AMD EPYC).", "relaxations with a learned potential, and not DFT, 2 runs (156 atoms): 70 to 79 s each on one shared H100.", "checks of the proposed structures with the learned potential PET-MAD and D3(BJ), 2 runs (156 atoms): 27 to 200 s each on 8 vCPUs (AMD EPYC, Intel Xeon).", "r²SCAN+rVV10 relaxation in VASP, with the learned potential PET-MAD choosing the steps, 9 runs (123 to 156 atoms): 434 to 958 s each on 32 vCPUs (AMD EPYC, Intel Xeon).", "r²SCAN+rVV10 single point in VASP, after a rough start in RPBE, 15 runs (123 to 156 atoms): 255 to 895 s each on 32 vCPUs (AMD EPYC, Intel Xeon).", "r²SCAN+rVV10 relaxation of a molecule in VASP, with the learned potential PET-MAD choosing the steps, 2 runs (33 atoms): 1,244 to 4,027 s each on 8 vCPUs (AMD EPYC).", "r²SCAN+rVV10 single point of a molecule in VASP, after a rough start in RPBE (33 atoms): 244 s on 8 vCPUs (AMD EPYC).", "r²SCAN+rVV10 search for saddles and their ends in VASP, with the learned potential PET-MAD choosing the steps (156 atoms): 8,784 s on 32 vCPUs (Intel Xeon).", "search for the lowest product with the learned potential PET-MAD and D3(BJ) (156 atoms): 578 s on 16 vCPUs (Intel Xeon).", "rev-vdW-DF2 single point in VASP, after a rough start in RPBE, 7 runs (123 to 156 atoms): 231 to 393 s each on 16 vCPUs (AMD EPYC, Intel Xeon).", "RPBE single point in VASP, after a rough start in RPBE, 7 runs (123 to 156 atoms): 143 to 327 s each on 16 vCPUs (AMD EPYC, Intel Xeon).", "HSE06-D3(BJ) single point in VASP, after a rough start in RPBE, 7 runs (123 to 156 atoms): 340 to 753 s each on 32 vCPUs (AMD EPYC, Intel Xeon).", "rev-vdW-DF2 single point of a molecule in VASP, after a rough start in RPBE (33 atoms): 1,182 s on 8 vCPUs (Intel Xeon).", "RPBE single point of a molecule in VASP, after a rough start in RPBE (33 atoms): 104 s on 8 vCPUs (Intel Xeon).", "HSE06-D3(BJ) single point of a molecule in VASP, after a rough start in RPBE (33 atoms): 147 s on 8 vCPUs (AMD EPYC).", "r²SCAN+rVV10 force constants by finite differences in VASP, 6 runs (123 to 156 atoms): 2,922 to 11,067 s each on 32 vCPUs (AMD EPYC, Intel Xeon).", "r²SCAN+rVV10 force constants by finite differences in VASP (33 atoms): 7,094 s on 8 vCPUs (Intel Xeon)."]}